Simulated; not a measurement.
{"fragment": "Ir(hfac)(CO)2", "formula": "IrC7HO4F6", "abbreviations": {"hfac": "hexafluoroacetylacetonate, C5HO2F6"}, "face": "Ir(100)", "about": "Part of a network of reactions for the thermal atomic layer deposition of Ir on itself. The slab was cut from the crystal at rev-vdW-DF2's lattice (a = 3.859 Å), and is 7.7 Å thick, with its lowest 60% of atoms held. In rev-vdW-DF2 its surface energy is 22% above that of the lowest face that was tried, (111). In rev-vdW-DF2's tests of this slab with Cl, CO and an adatom, a finer k-mesh than the energies' moved an energy of adsorption by up to 0.009 eV (0.5%), a wider cell (where the site was the same) by 0.02 eV (0.9%), and more held layers by 0.06 eV (3.3%), where the percentages are of those energies' mean size. This face is as it was cut. A real clean Ir(100) takes on a denser, nearly hexagonal top layer, which many adsorbates undo, and which wasn't calculated.", "method": "Plane-wave PAW DFT. rev-vdW-DF2 made the structures and vibrations, from starts that learned potentials proposed, and r²SCAN+rVV10, optB88-vdW and RPBE are single points on those structures. optB88-vdW is close kin to rev-vdW-DF2, so their agreement shows little, and RPBE has no dispersion, so it binds large fragments too weakly. A star marks what is adsorbed. Each fragment is alone in its cell on a clean face, where a film that grows is crowded and rough. Energies are electronic, with no zero-point energy unless they say so. The slab is Ir125, with its lowest 75 atoms held, in a cell of 1.86 nm² by 27.5 Å, with a dipole correction. Its k-mesh is 2×2 shifted for structures and 3×3 shifted for energies, which are extrapolated from a Gaussian smearing of 0.2 eV. Each energy had a search for lower electronic states. rev-vdW-DF2's also tested for a magnet, and the other methods have spin only where it found one. Free molecules and solids were relaxed in rev-vdW-DF2 too, in cells and meshes of their own, and each method has one cutoff for them and the slab. Atoms count as bonded within 1.22 times the sum of their covalent radii plus 0.1 Å, and hollows of different stacking aren't told apart. Wavenumbers are with the slab held still, so by the reduced mass the stretch of a bond to one of its atoms is too low, by up to about half where that atom is much the lighter.", "search": "The learned potential PET-MAD relaxed 112 starts, which were made by bringing the free molecule down onto the face, and as that could put its centre on the slab, 72 more that were docked. It then tried 96 changes to the lowest. Another learned potential relaxed 144 more starts. DFT relaxed 2 of the proposed structures.", "known_errors": ["Against 9 binding energies of H, O and small molecules on Ru, Rh and Ir, derived from measurements, the mean absolute error was 0.33 eV (29% of the mean size) in rev-vdW-DF2, 0.49 (43%) in r²SCAN+rVV10, 0.33 (29%) in optB88-vdW and 0.29 (25%) in RPBE. In rev-vdW-DF2, all of them were too strong. RPBE's error is mostly that of NH₃ and two alkanes, which it binds too weakly or not at all. In rev-vdW-DF2, 7 differences between them of over 0.2 eV (0.61 on average) were 25% off, and 100% had the right sign. So rev-vdW-DF2 missed our pass mark (0.2 eV and 25%, with differences under 50% off and 85% right in sign). Trends between faces are barely tested. No measured case had a halogen, a precursor or a large ligand, or was on Mo or a compound.", "In all 26 whole reactions that were checked against tabulated enthalpies (of metal halides, carbonyls and RuO₄), all four methods put the way from the gaseous precursor to the film too far uphill, by a mean 1.6 to 1.9 eV a molecule (47% to 57% of the mean size). Their spread doesn't show this error, and how it's shared among the steps is unknown.", "A random 75 early fragments were searched again, about three times as hard and from another seed. In rev-vdW-DF2 that found a state over 0.1 eV lower (3% of a mean formation energy) in 6 of them, by at most 0.8 eV. The larger ones among them had had about 50 to 65 starts on PET-MAD, where later ones have 112."], "first_starts_that_became_something_else_on_PET-MAD": {"Ir(hfac)(CO)* + CO*": 59, "Ir(hfac)* + 2 CO*": 7}, "adsorption_energy_eV": {"reaction": "Ir(hfac)(CO)2(g) → Ir(hfac)(CO)2*", "rev-vdW-DF2": -3.51, "r²SCAN+rVV10": -4.24, "optB88-vdW": -3.48, "RPBE": -0.96, "range": "3.28 eV, 108% of their mean size (0.76 eV without RPBE)", "signs": "agree"}, "formation_energy_eV": {"reaction": "Ir(solid) + 7 CH4(g) + 4 H2O(g) + 6 HF(g) → Ir(hfac)(CO)2* + 20.5 H2(g)", "rev-vdW-DF2": 10.65, "r²SCAN+rVV10": 11.28, "optB88-vdW": 10.13, "RPBE": 14.62, "range": "4.49 eV, 38% of their mean size (1.15 eV without RPBE)", "signs": "agree"}, "desorption": {"about": "Whole, by detailed balance with an ideal gas, assuming that every collision sticks with no barrier, on 15 sites a nm². It may react sooner. The adsorbate's atoms vibrate harmonically on a rigid slab, with imaginary modes and those under 50 cm⁻¹ raised to that, which understates the entropy of what is loosely bound.", "°C": [200, 300, 400], "rev-vdW-DF2_zero_point_change_on_adsorbing_eV": -0.09, "free_energy_of_adsorption_at_10_Pa_eV": {"rev-vdW-DF2": [-2.08, -1.78, -1.48], "r²SCAN+rVV10": [-2.82, -2.51, -2.21], "optB88-vdW": [-2.05, -1.75, -1.45], "RPBE": [0.46, 0.77, 1.07]}, "log10_rate_constant_per_s": {"rev-vdW-DF2": [-18.6, -12.1, -7.6], "r²SCAN+rVV10": [-26.4, -18.6, -13.1], "optB88-vdW": [-18.3, -11.9, -7.4], "RPBE": [8.5, 10.3, 11.5], "range": [34.9, 28.9, 24.6], "range_without_RPBE": [8.1, 6.7, 5.7]}}, "in_rev-vdW-DF2": {"bonded": "Ir to 4 Ir; C to 1 Ir (×3); O to 1 Ir", "bonds_to_the_slab_Å": {"Ir1–Ir(s)": [2.7, 2.72, 2.75, 2.8], "C4–Ir(s)": [1.99], "C8–Ir(s)": [2.22], "C10–Ir(s)": [2.13], "O11–Ir(s)": [2.05]}, "own_bonds_Å": {"Ir1–C2": 1.89, "C2–O3": 1.15, "Ir1–C4": 2.04, "C4–O5": 1.18, "Ir1–O6": 2.22, "O6–C7": 1.25, "C7–C8": 1.46, "C8–C10": 1.52, "Ir1–O11": 2.27, "C10–O11": 1.41, "C10–C12": 1.54, "C12–F13": 1.35, "C12–F14": 1.36, "C12–F15": 1.35, "C7–C16": 1.56, "C16–F17": 1.35, "C16–F18": 1.35, "C16–F19": 1.34}, "bader_charge_e": -0.61, "bader_charges_e": {"Ir1": 0.61, "C2": 1.0, "O3": -1.08, "C4": 0.83, "O5": -1.06, "O6": -1.05, "C7": 0.87, "C8": -0.11, "C10": 0.41, "O11": -0.92, "C12": 1.75, "F13": -0.64, "F14": -0.61, "F15": -0.64, "C16": 1.79, "F17": -0.61, "F18": -0.64, "F19": -0.63}, "work_function_eV": {"clean": 5.81, "with_it": 5.97}, "d_band_centre_of_the_bonded_atoms_when_clean_eV": -2.03, "largest_move_of_a_slab_atom_Å": 0.15, "wavenumbers_cm-1": "33 40 47 50 58 64 67 69 74 87 96 116 124 147 154 195 229 234 252 269 329 354 389 401 423 432 445 454 456 465 480 503 511 513 548 575 616 683 696 743 767 832 890 963 1007 1062 1081 1099 1114 1133 1166 1203 1345 1507 1814 2022 3003", "poses_and_their_eV_above_it_on_the_structures_mesh": [["Ir to 4 Ir; C to 1 Ir (×3); O to 1 Ir", 0.0], ["Ir to 4 Ir; C to 1 Ir (×2)", 0.35]], "structure_Å": "Ir1 0.00 0.00 1.96; C2 1.07 0.85 3.27; O3 1.74 1.40 4.02; C4 -1.43 1.45 2.12; O5 -1.99 1.91 3.05; O6 -1.27 -1.42 3.09; C7 -1.39 -2.65 2.89; C8 -0.53 -3.55 2.14; H9 -0.65 -4.58 2.50; C10 0.95 -3.23 2.00; O11 1.31 -1.86 1.98; C12 1.76 -3.86 3.15; F13 3.09 -3.62 3.04; F14 1.35 -3.34 4.33; F15 1.58 -5.20 3.21; C16 -2.59 -3.27 3.65; F17 -2.31 -3.25 4.97; F18 -2.84 -4.55 3.30; F19 -3.71 -2.55 3.45; Ir(s) -1.34 -1.21 -0.04; Ir(s) -1.36 1.53 0.13; Ir(s) 1.46 -1.24 0.03; Ir(s) 1.43 1.50 0.07; Ir(s) -1.31 -3.92 0.10; Ir(s) 1.41 -3.98 0.05"}, "run_times": ["a search for a fragment's poses with the learned potential PET-MAD (144 atoms): 3,826 s on 16 vCPUs (AMD EPYC).", "relaxations with a learned potential, and not DFT (144 atoms): 41 s on one shared H100.", "rev-vdW-DF2 relaxation of a slab, 3 runs (125 to 144 atoms): 186 to 1,048 s each on 16 vCPUs (Intel Xeon).", "a run of the DFT code that needed more memory, 2 runs (125 to 144 atoms): 224 to 365 s each on 16 vCPUs (AMD EPYC, Intel Xeon).", "rev-vdW-DF2 single point on a slab, with a search for lower electronic states, 2 runs (125 to 144 atoms): 616 to 1,316 s each on 32 vCPUs (Intel Xeon).", "r²SCAN+rVV10 single point on a slab, with a search for lower electronic states, 2 runs (125 to 144 atoms): 524 to 779 s each on 16 vCPUs (AMD EPYC).", "optB88-vdW single point on a slab, with a search for lower electronic states, 2 runs (125 to 144 atoms): 178 to 227 s each on 16 vCPUs (AMD EPYC).", "RPBE single point on a slab, with a search for lower electronic states, 2 runs (125 to 144 atoms): 165 to 244 s each on 16 vCPUs (AMD EPYC).", "rev-vdW-DF2 single point on a slab, with a search for lower electronic states (125 atoms): 92 s on 16 vCPUs (AMD EPYC).", "rev-vdW-DF2 force constants of an adsorbate by finite differences in the DFT code, 4 runs (144 atoms): 1,526 to 3,366 s each on 16 vCPUs (AMD EPYC, Intel Xeon)."]}